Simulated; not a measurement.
{"formula": "Rb2Cd(SeO3)2", "space_group": "R-3m", "property": "point defect", "of": {"defect": "O vacancy"}, "method": {"name": "r²SCAN supercell at one k-point, searched from several starting structures in PBEsol, corrected for its size, and set against HSE06's band edges", "program": "VASP 6.6.1, with our DFT code for the band edges and the permittivity, and pydefect 0.10.1 for the correction", "known_error": "Seven anion vacancies' levels were 0.6 eV from measured ones on average; formation energies were 0.5 eV off for Schottky and Frenkel pairs, nearly all in halides, and a like calculation of neutral oxygen vacancies was 0.8 eV off."}, "notes": ["Charges from +2 to −2 were calculated, in a supercell of 66 atoms whose images lie 11.0 Å apart. There, at one mean-value k-point, away from Γ, VASP relaxed ten defect structures with PBEsol, and then, with r²SCAN, the best at each charge that the defect held. A relaxation stops, often at its first step in the second functional, once it is predicted to gain under 4 meV more in the first or 8 meV in the second, and that gain is counted. One that runs out of steps may have up to 50 meV left. The size correction (after Kumagai and Oba) uses a static permittivity of 5.0 to 9.0 by axis.", "The remaining notes are on the crystal's structure and ground state.", "The gap in r²SCAN is typically 20 to 30% too narrow, by our tests."], "caution": "Some of these results are doubtful; see the notes after them.", "values": {"host_band_gap_eV": 5.45, "stable_charges": [2, 1, 0, -1, -2], "transition_levels": [{"charges": "+2/+1", "above_valence_band_eV": 0.9, "below_conduction_band_eV": 4.54}, {"charges": "+1/0", "above_valence_band_eV": 2.28, "below_conduction_band_eV": 3.16}, {"charges": "0/-1", "above_valence_band_eV": 4.66, "below_conduction_band_eV": 0.79}, {"charges": "-1/-2", "above_valence_band_eV": 4.69, "below_conduction_band_eV": 0.76}], "formation_energy_with_fermi_level_at_valence_band_top_eV": {"+2": -1.75, "+1": -0.85, "0": 1.43, "-1": 6.09, "-2": 10.78}, "formation_energy_with_fermi_level_in_mid_gap_eV": 1.43, "growth_for_these_energies": {"favours_the_defect": "most", "chemical_potentials_from_elements_at_0_K_eV": {"O": -1.5}, "in_equilibrium_with": ["solid Rb₂SeO₃ (structure by analogy)", "solid CdSe from the Materials Project"]}, "opposite_growth": {"chemical_potentials_from_elements_at_0_K_eV": {"O": -1.1}, "in_equilibrium_with": ["O₂ gas at 1000 K and 1 bar"], "adds_to_formation_energy_eV": 0.4}, "unpaired_electrons": {"+2": 0, "+1": 1, "0": 0, "-1": 1, "-2": 0}, "capture_of_a_carrier": {"charge_before": 1, "captures": "electron", "zero_phonon_line_eV": 3.16, "relaxation_energy_eV": 0.93, "mean_phonon_energy_meV": 67, "huang_rhys_factor": null, "classical_barrier_to_nonradiative_capture_eV": 1.34, "emission_peak_if_radiative_eV": 2.23, "emission_width_at_300_K_eV": 0.63}}, "structure": {"cell": {"a": 5.756, "c": 19.718}, "sites": [["Rb", "6c", 0, 0, 0.1968], ["Cd", "3a", 0, 0, 0], ["Se", "6c", 0, 0, 0.3732], ["O", "18h", 0.1546, 0.8454, 0.5903]], "relaxed_in": "r²SCAN", "starting_structure": "a measured one from the Crystallography Open Database"}, "ground_state": {"method": "r²SCAN", "program": "our DFT code", "energy_above_hull_meV_per_atom": 0, "magnetic_order": "none"}, "notes_on_the_results": {"notes": ["Aligned by the mean electrostatic potential, HSE06's valence-band top lies 0.63 eV below r²SCAN's, and its conduction-band bottom 0.37 eV above r²SCAN's, whose gap is 4.44 eV with the supercell's settings. Unless it is said below, a deep level stays put while those edges move, so its depth changes by that edge's shift.", "At a charge of +2, one O atom nearby moves 1.3 Å towards the site, and then has 2 Se at 1.90 Å and 1 Cd at 2.42 Å. At a charge of +1, with one unpaired electron and 94% of the atoms' spin on one Se and two O, its nearest Se (at first 1.70 Å away) moves about 0.15 Å inwards. At a charge of 0, its nearest Se (at first 1.70 Å away) moves about 0.15 Å inwards. At a charge of −1, with one unpaired electron and 44% of the atoms' spin on one Cd and one O, its nearest Se (at first 1.70 Å away) moves about 0.35 Å inwards. At a charge of −2, its nearest Se (at first 1.70 Å away) moves about 0.3 Å inwards.", "At a charge of +1 the defect can capture an electron from the conduction-band bottom, which frees 3.16 eV. The atoms then move, by 4.2 amu^½ Å in mass-weighted distance, and give 0.93 eV to phonons, so the emission peaks at 2.23 eV. Of that relaxation, 0.37 eV is the correction for the cell's size, mostly for the ions' polarisation beyond it. The motion and its forces are only those within the cell. By the forces that set off that motion, the phonons' mean energy is 67 meV, and so the Huang–Rhys factor is 14. That makes the band 0.59 eV wide at half its height in the cold, and 0.63 eV at 300 K. The two states' parabolas cross 1.3 eV up, which is the classical barrier to capture without light. Any error in HSE06's gap passes into these energies. Stiff modes rule the phonons' mean energy, and far softer ones the atoms' motion, so that Huang–Rhys factor can't be trusted. The electron is taken from its band's edge, though by this method it first traps itself in this crystal, by 0.82 eV, which would lower the zero-phonon line by as much. In our tests in GaN, this method's emission peaks were 0.15 to 0.9 eV too low.", "O₂ is taken as no richer than at 1000 K and 1 bar, and all else is at 0 K. With the Fermi level less than 0.88 eV above the valence-band top, or less than 0.06 eV below the conduction-band bottom, its energy is below zero, so it would form until it had pushed the Fermi level back.", "By this method, the last hole at a charge of +2 is bound hardly more deeply, if at all, than one that traps itself in the perfect crystal, which gains 0.88 eV with its self-interaction avoided. So it may belong or pass to the host, and that charge may not be stable. By this method, the last electron at a charge of −1 and −2 is bound hardly more deeply, if at all, than one that traps itself in the perfect crystal, which gains 0.82 eV with its self-interaction avoided. So it may belong or pass to the host, and those charges may not be stable. The charge −1 is stable by only 0.01 eV, which is within this method's error, so it may not be stable at all. Only the nearest neighbours are listed, so longer bonds may be left out. HSE06 often makes so wide a gap too narrow, by a few tenths of an eV or, in the widest, by over 2 eV, so levels may lie further from one edge or both than is given, and one just inside the true gap may be missed. The edges' error also passes into the formation energies of charged states, and of those with a shallow or localised carrier."]}, "run_times": {"this_property": ["Our DFT code, r²SCAN single point (11 atoms, 4×4×4 k-mesh): 9 s on 4 vCPUs (Intel Xeon).", "Our DFT code, HSE06 single point with band energies (11 atoms, 36 k-points, bands at 3 k-points): 24 s on 16 vCPUs (Intel Xeon).", "Our DFT code, r²SCAN single point with band energies (11 atoms, 108 k-points, bands at 4 k-points): 11 s on 4 vCPUs (Intel Xeon).", "Our DFT code, r²SCAN DFPT Γ-point phonons, permittivity and Born charges with their ground state (11 atoms, 4×4×4 k-mesh, further k-points of its own for the field's response): 36 s on 16 vCPUs (Intel Xeon).", "pydefect, finite-size charge corrections, 13 runs: 2 to 5 s each on 4 vCPUs, summing to 31 s.", "Its runs, timed or not, include those on the perfect crystal, and any on an element, but not those behind its hull of competing phases."]}}